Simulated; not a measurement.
{"material": "amorphous SiO₂/largely crystalline HfO₂ with an oxide layer of 75% Yb and 25% Mg", "family": "dipole layers between amorphous silica and largely crystalline hafnia", "design": {"dopant": "Mg", "codopant": "Yb", "share": 75}, "added_cations_1e14_per_cm2": {"Mg": 1.81, "Yb": 5.44}, "method": "Learned potentials made this structure. NEP89 quenched the two films, and PET-MAD relaxed them, and then, with every mass set to 25 u, melted the middle of the stack at 5000 K, held it at 3200 K for 4.5 ps, cooled it to 1400 K in 9 ps and then to 100 K, and relaxed it. r²SCAN in VASP at 420 eV (PAW, Γ point, dipole correction) then relaxed it for up to 12 steps, towards 0.12 eV/Å. Atoms tagged 0 stayed where the potentials put them, and those tagged 2 moved as one body. A threshold shift is the vacuum step of a blank, which is the same stack with a layer of HfO₂, less this stack's. The learned potential is poor for open 4f shells, so it melted Lu in place of Yb, and only the DFT relaxation tells the two apart. There Yb is trivalent, with its 4f electrons held in the core, so their levels are left out of the gap. Our DFT code has no PAW file of Eu, Gd or Yb with 4f in the core, so VASP calculated these cells. The undoped ones are our DFT code's.", "check_against_measurements": "This method missed its check: for six elements, differences between mean shifts were 0.32 V off, where 0.25 was allowed and predicting no change gives 0.44. That supports a large change's direction, and not its size. The other quantities are unchecked. No measured shift was compared for Yb.", "limits": "There is no silicon channel, gate metal or fixed charge, and the layer was put at the interface by hand. The potentials have no explicit long-range electrostatics. PET-MAD's energies favour large dipoles more than r²SCAN's do, so it probably exaggerates differences between layers. The slab's free faces can set its gap. The melt's height is fixed by an assumed volume for each oxide, which the added thickness mostly repeats.", "note": "This is one small glass. Its step scatters from glass to glass by 0.6 to 1.2 V, depending on the layer, so only the mean of many is a prediction. A state's shares are of its weight inside VASP's PAW spheres, and another division would give other shares.", "zero_of_the_shifts": "The blank only adds HfO₂ to HfO₂, which should shift nothing, yet its vacuum step lies 0.26 ± 0.05 V from that of the stack with no layer, for an unknown cause. So the zero of these shifts is unsure by about that much, and those from the blank were mostly more negative than the measured ones.", "threshold_shift_of_all_cells_V": {"mean": -0.277, "standard_error": 0.067, "cells": 126, "mean_from_the_stack_with_no_layer": -0.003}, "r2SCAN": {"vacuum_step_hafnia_less_silica_eV": -2.007, "slab_gap_eV": 3.727, "highest_filled_state_shares": {"O": 0.92, "Si": 0.01, "Hf": 0.0, "Yb": 0.07, "Mg": 0.0}, "lowest_empty_state_shares": {"O": 0.14, "Si": 0.0, "Hf": 0.86, "Yb": 0.0, "Mg": 0.0}, "threshold_shift_V": 1.211, "largest_force_left_eV_per_angstrom": 0.12, "dopants": {"Mg": {"effective_coordination_number": 4.24, "oxygen_bond_angstrom": 1.994, "share_of_its_oxygens_on_Si": 0.33, "share_of_its_oxygens_on_Hf": 0.56}, "Yb": {"effective_coordination_number": 4.93, "oxygen_bond_angstrom": 2.171, "share_of_its_oxygens_on_Si": 0.5, "share_of_its_oxygens_on_Hf": 0.5}}, "Si_O_Si_bridges": 42, "oxygens_on_one_Si": 12, "O_O_bonds": 0}, "structure_from_the_learned_potentials": {"cell_angstrom": [10.5, 10.5, 28.0], "elements": "O Si O O Si O O O Si O O O Si Si O O Si O O Si Si Si O O O O O O O Si Si O O Si O Si Si O Si O O O O O O O Si O O Si O Si O Si O Si O O O Si O O O Si O O Si Si O O O O O O Hf O O Hf O Hf O Hf O O Hf O O O O O O Hf O O Hf Hf O O Hf O Hf O O O O O O Hf Hf Hf O Hf O Hf Hf O Hf O O O O Hf O O O Hf Hf O O Hf O O O Hf O O Hf O O O Hf O O O O O O Yb Mg O O O O O Yb Yb Yb O Mg O O Yb Yb", "tags": "1110100111100111100000000110110111001101000010001111101001101001000010112221222212112121221121211111221121111122211211221122122112221211122212211111111111111111111", "positions_angstrom": [[1.219, 6.011, 12.391], [9.704, 9.323, 11.621], [5.954, 6.123, 8.949], [5.727, 4.44, 7.107], [4.763, 8.814, 11.202], [9.86, 3.636, 5.707], [4.069, 10.345, 7.446], [7.8, 7.483, 10.214], [0.532, 2.02, 11.699], [6.834, 3.708, 9.379], [3.622, 9.988, 11.525], [3.89, 1.062, 5.103], [5.192, 7.603, 5.891], [7.164, 0.315, 11.938], [0.781, 5.167, 9.831], [3.206, 5.853, 9.01], [1.626, 6.364, 9.115], [2.062, 2.992, 5.456], [9.553, 6.292, 5.865], [6.739, 4.906, 8.264], [4.602, 10.347, 5.9], [10.162, 10.208, 6.333], [0.714, 2.523, 7.643], [4.682, 3.587, 5.019], [3.867, 2.398, 7.362], [9.594, 7.77, 12.076], [2.063, 1.542, 12.115], [0.279, 1.008, 5.536], [8.721, 2.068, 8.681], [8.448, 8.569, 9.146], [3.622, 2.554, 5.742], [1.598, 7.675, 10.016], [6.152, 9.638, 11.408], [8.4, 6.783, 11.559], [6.201, 0.14, 6.068], [4.479, 6.776, 8.735], [0.743, 4.53, 15.358], [0.361, 1.562, 10.164], [4.22, 1.172, 8.388], [3.471, 1.357, 9.811], [7.399, 4.626, 5.131], [4.439, 8.884, 5.193], [8.222, 4.952, 7.578], [5.248, 6.187, 5.097], [5.855, 1.373, 8.715], [1.017, 6.368, 7.573], [5.783, 4.693, 5.514], [9.318, 7.638, 8.201], [10.159, 0.678, 15.608], [0.379, 5.118, 11.393], [2.081, 4.221, 14.56], [3.506, 1.115, 11.429], [10.131, 1.505, 12.907], [8.778, 4.847, 6.032], [0.686, 9.729, 12.008], [7.301, 9.563, 6.571], [8.658, 9.953, 5.792], [0.592, 3.595, 11.85], [10.392, 10.092, 19.066], [10.303, 7.266, 6.957], [7.392, 1.427, 10.789], [10.142, 0.188, 7.887], [4.367, 7.405, 7.262], [7.205, 2.115, 9.326], [7.586, 9.566, 8.173], [0.325, 8.695, 6.303], [10.347, 1.604, 8.654], [0.586, 2.57, 6.028], [9.234, 5.368, 11.527], [6.732, 8.081, 6.168], [9.324, 9.546, 10.076], [4.596, 8.099, 9.762], [8.634, 9.29, 20.966], [5.135, 6.567, 21.166], [1.636, 8.041, 22.552], [8.938, 7.482, 17.935], [3.377, 1.645, 22.975], [10.382, 0.205, 21.445], [5.128, 4.038, 20.969], [10.382, 5.454, 21.452], [6.554, 8.118, 18.367], [5.137, 8.04, 22.556], [3.266, 4.987, 19.361], [1.725, 8.568, 14.21], [6.883, 0.203, 21.453], [5.402, 5.18, 17.245], [6.881, 1.643, 22.98], [6.691, 2.764, 18.763], [10.385, 9.336, 22.919], [1.633, 6.566, 21.164], [2.38, 9.878, 16.973], [8.618, 3.75, 18.831], [1.632, 1.317, 21.16], [7.121, 6.562, 15.451], [8.629, 2.79, 22.556], [5.782, 2.756, 13.998], [3.628, 8.026, 18.803], [3.93, 6.895, 15.405], [10.422, 6.239, 17.501], [5.09, 0.245, 17.276], [1.629, 2.789, 22.553], [6.888, 9.336, 22.929], [2.52, 1.043, 14.843], [1.294, 7.611, 17.545], [3.384, 6.897, 22.975], [6.754, 1.907, 15.621], [3.71, 2.904, 18.011], [5.072, 4.102, 18.883], [10.232, 1.078, 17.563], [7.048, 6.365, 17.439], [10.381, 1.642, 22.976], [3.383, 5.454, 21.45], [8.634, 6.567, 21.165], [3.301, 1.228, 16.67], [1.966, 9.09, 18.782], [8.632, 1.32, 21.163], [1.697, 3.6, 18.8], [4.983, 4.696, 13.995], [3.387, 9.339, 22.927], [10.386, 6.894, 22.98], [1.304, 4.573, 16.978], [8.379, 9.137, 18.863], [5.14, 9.288, 20.97], [5.133, 1.316, 21.166], [6.962, 5.269, 19.323], [8.636, 8.04, 22.553], [6.882, 5.452, 21.454], [8.624, 5.026, 17.249], [8.377, 10.338, 17.327], [3.382, 0.203, 21.45], [6.872, 4.085, 22.93], [1.639, 9.288, 20.966], [1.567, 1.91, 17.514], [5.129, 2.791, 22.555], [6.843, 10.499, 19.364], [8.719, 2.356, 17.296], [5.008, 9.398, 18.867], [8.623, 4.04, 20.972], [6.886, 6.893, 22.981], [1.629, 4.038, 20.97], [6.901, 1.245, 17.444], [10.374, 4.085, 22.926], [3.378, 4.088, 22.927], [10.358, 2.634, 19.136], [10.472, 5.193, 19.247], [4.353, 7.734, 12.336], [4.262, 2.669, 15.371], [8.55, 5.433, 14.318], [2.855, 2.614, 13.765], [3.346, 0.072, 19.374], [9.983, 3.654, 14.934], [8.508, 10.045, 12.433], [7.552, 3.691, 13.853], [4.41, 2.047, 12.418], [0.95, 10.468, 14.089], [1.984, 7.912, 12.184], [8.745, 1.954, 14.527], [7.346, 6.557, 12.744], [2.479, 8.114, 15.896], [0.032, 6.024, 15.406], [6.807, 1.102, 13.278], [5.442, 6.723, 13.912], [3.809, 4.828, 15.8]]}, "structure_after_r2SCAN": {"cell_angstrom": [10.5, 10.5, 28.0], "elements": "O Si O O Si O O O Si O O O Si Si O O Si O O Si Si Si O O O O O O O Si Si O O Si O Si Si O Si O O O O O O O Si O O Si O Si O Si O Si O O O Si O O O Si O O Si Si O O O O O O Hf O O Hf O Hf O Hf O O Hf O O O O O O Hf O O Hf Hf O O Hf O Hf O O O O O O Hf Hf Hf O Hf O Hf Hf O Hf O O O O Hf O O O Hf Hf O O Hf O O O Hf O O Hf O O O Hf O O O O O O Yb Mg O O O O O Yb Yb Yb O Mg O O Yb Yb", "tags": "1110100111100111100000000110110111001101000010001111101001101001000010112221222212112121221121211111221121111122211211221122122112221211122212211111111111111111111", "positions_angstrom": [[1.078, 5.852, 12.342], [9.668, 9.25, 11.614], [5.953, 6.122, 8.951], [5.727, 4.44, 7.107], [4.668, 8.783, 11.212], [9.86, 3.636, 5.707], [4.069, 10.345, 7.446], [7.725, 7.527, 10.185], [0.446, 1.92, 11.685], [6.83, 3.704, 9.384], [3.524, 9.947, 11.517], [3.89, 1.062, 5.103], [5.192, 7.603, 5.891], [7.114, 0.25, 11.906], [0.818, 5.021, 9.769], [3.218, 5.825, 8.993], [1.626, 6.277, 9.1], [2.062, 2.992, 5.456], [9.553, 6.292, 5.865], [6.739, 4.906, 8.264], [4.602, 10.347, 5.9], [10.162, 10.208, 6.333], [0.714, 2.523, 7.643], [4.682, 3.587, 5.019], [3.867, 2.398, 7.362], [9.526, 7.691, 12.049], [2.015, 1.569, 12.073], [0.279, 1.008, 5.536], [8.725, 2.077, 8.69], [8.443, 8.574, 9.132], [3.622, 2.554, 5.742], [1.534, 7.551, 10.049], [6.054, 9.611, 11.413], [8.317, 6.744, 11.482], [6.201, 0.14, 6.068], [4.479, 6.776, 8.735], [0.658, 4.377, 15.257], [0.365, 1.449, 10.149], [4.22, 1.172, 8.388], [3.458, 1.338, 9.802], [7.399, 4.626, 5.131], [4.439, 8.884, 5.193], [8.222, 4.952, 7.578], [5.248, 6.187, 5.097], [5.851, 1.378, 8.714], [1.017, 6.368, 7.573], [5.783, 4.693, 5.514], [9.318, 7.638, 8.201], [10.06, 0.543, 15.565], [0.254, 5.005, 11.283], [1.998, 4.073, 14.464], [3.442, 1.071, 11.404], [10.098, 1.334, 12.904], [8.778, 4.847, 6.032], [0.66, 9.61, 12.018], [7.301, 9.563, 6.571], [8.658, 9.953, 5.792], [0.266, 3.485, 11.788], [10.283, 9.903, 18.994], [10.303, 7.266, 6.957], [7.38, 1.366, 10.771], [10.142, 0.188, 7.887], [4.367, 7.405, 7.262], [7.204, 2.108, 9.326], [7.586, 9.566, 8.173], [0.325, 8.695, 6.303], [10.347, 1.604, 8.654], [0.586, 2.57, 6.028], [9.123, 5.342, 11.292], [6.732, 8.081, 6.168], [9.337, 9.521, 10.068], [4.546, 8.079, 9.768], [8.527, 9.039, 20.838], [5.028, 6.317, 21.038], [1.529, 7.791, 22.424], [8.825, 7.264, 17.862], [3.27, 1.395, 22.847], [10.274, -0.046, 21.317], [5.021, 3.787, 20.841], [10.275, 5.203, 21.324], [6.453, 7.922, 18.234], [5.03, 7.79, 22.428], [3.17, 4.774, 19.254], [1.577, 8.364, 14.207], [6.776, -0.047, 21.325], [5.311, 4.984, 17.158], [6.774, 1.392, 22.852], [6.586, 2.561, 18.669], [10.278, 9.086, 22.791], [1.526, 6.316, 21.036], [2.224, 9.719, 16.894], [8.515, 3.548, 18.718], [1.524, 1.067, 21.032], [7.038, 6.397, 15.378], [8.522, 2.539, 22.428], [5.706, 2.649, 13.98], [3.519, 7.836, 18.636], [3.858, 6.762, 15.351], [10.303, 6.035, 17.406], [4.986, 0.046, 17.178], [1.522, 2.538, 22.425], [6.781, 9.086, 22.801], [2.477, 0.85, 14.775], [1.153, 7.417, 17.487], [3.277, 6.646, 22.847], [6.653, 1.766, 15.582], [3.615, 2.676, 17.969], [4.98, 3.888, 18.774], [10.14, 0.899, 17.5], [6.953, 6.159, 17.345], [10.274, 1.392, 22.848], [3.276, 5.203, 21.322], [8.527, 6.317, 21.037], [3.214, 1.05, 16.601], [1.855, 8.887, 18.678], [8.525, 1.07, 21.035], [1.607, 3.401, 18.682], [4.911, 4.581, 13.968], [3.28, 9.089, 22.799], [10.279, 6.644, 22.852], [1.215, 4.404, 16.883], [8.272, 8.932, 18.739], [5.033, 9.037, 20.842], [5.026, 1.066, 21.038], [6.865, 5.056, 19.22], [8.529, 7.79, 22.425], [6.775, 5.202, 21.326], [8.522, 4.826, 17.147], [8.284, 10.146, 17.234], [3.275, -0.047, 21.322], [6.765, 3.835, 22.802], [1.532, 9.038, 20.838], [1.468, 1.744, 17.402], [5.022, 2.541, 22.427], [6.733, 10.277, 19.254], [8.611, 2.15, 17.234], [4.909, 9.182, 18.742], [8.516, 3.789, 20.844], [6.779, 6.643, 22.853], [1.522, 3.788, 20.842], [6.805, 1.045, 17.359], [10.267, 3.835, 22.798], [3.271, 3.838, 22.799], [10.269, 2.446, 19.027], [10.357, 4.985, 19.142], [4.261, 7.682, 12.335], [4.162, 2.536, 15.336], [8.476, 5.304, 14.218], [2.802, 2.454, 13.752], [3.251, -0.157, 19.27], [9.898, 3.5, 14.854], [8.436, 9.943, 12.408], [7.471, 3.572, 13.824], [4.37, 1.95, 12.421], [0.871, 10.286, 14.1], [1.886, 7.746, 12.188], [8.655, 1.816, 14.47], [7.277, 6.459, 12.676], [2.385, 7.931, 15.856], [-0.065, 5.867, 15.327], [6.766, 1.03, 13.252], [5.378, 6.602, 13.857], [3.707, 4.699, 15.728]]}, "run_times": ["melt and quench of 2 cells with the learned potential PET-MAD, 64 runs (163 atoms): 2,110 to 5,695 s each on 4 vCPUs (AMD EPYC, Intel Xeon).", "r²SCAN relaxation in VASP, 128 runs (163 atoms): 940 to 15,876 s each on 16 vCPUs (AMD EPYC, Intel Xeon).", "HSE06 single point in VASP, 4 runs (163 atoms): 1,570 to 2,206 s each on 16 vCPUs (AMD EPYC)."]}